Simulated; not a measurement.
{"formula": "RbK2GeSe3", "space_group": "C2/m", "property": "band gap", "method": {"name": "HSE06, without phonons or spin–orbit coupling, but for the values that name the coupling", "program": "dft", "known_error": "In our tests on 150 semiconductors to which it gave 1 to 4 eV, HSE06 missed the measured gap by 0.3 eV on average, and was up to about 1 eV too narrow in ionic ones."}, "notes": ["HSE06's band edges were sought on its k-mesh, at points where the ground state's bands lie at or near their edges, and where its own levels pointed to a narrower gap. So a place that symmetry doesn't fix is usually taken from those bands, and is only rough.", "Coordinates of k are in the reciprocal axes of the conventional cell."], "structure": {"cell": {"a": 9.061, "b": 12.955, "c": 8.453, "beta": 115.34}, "sites": [["Rb", "4g", 0, 0.1604, 0], ["K", "4f", 0.25, 0.25, 0.5], ["K", "4i", 0.2906, 0, 0.8205], ["Ge", "4i", 0.3855, 0, 0.3527], ["Se", "4i", 0.1341, 0, 0.3773], ["Se", "8j", 0.0908, 0.3514, 0.7962]], "relaxed_in": "r²SCAN+rVV10", "starting_structure": "a calculated one, made by putting other elements into a structure from the Materials Project or the Crystallography Open Database and relaxing it with the learned potential PET-OMat"}, "values": {"band_gap_eV": 2.87, "gap_type": "indirect", "valence_top_at": "near k = (0.64, 0, 0.11)", "conduction_bottom_at": "near k = (0.37, 0.02, 0.33)", "least_direct_gap_eV": 2.92, "least_direct_gap_at": "near k = (0.36, 0, 0.31)", "band_gap_with_spin_orbit_eV": 2.84}, "ground_state": {"method": "r²SCAN+rVV10", "program": "dft", "energy_above_hull_meV_per_atom": 6, "band_gap_eV": 2.33, "magnetic_order": "none"}, "notes_on_the_results": {"notes": ["At their nearest, the two edges' k-points lie 0.21 Å⁻¹ apart.", "The gap with spin–orbit coupling is HSE06's, less the 0.03 eV that the coupling takes from the gap in r²SCAN on this structure."]}, "run_times": {"this_property": ["HSE06 single point with band energies (14 atoms, 3×3×3 k-mesh, bands at 9 k-points): 91 s on 16 vCPUs (Intel Xeon).", "r²SCAN single point, 2 runs (14 atoms): 15 s (3×3×3 k-mesh) and 37 s (84 k-points) on 4 vCPUs (Intel Xeon).", "r²SCAN single point with band energies, 3 runs (14 atoms, 3×3×3 k-mesh): from 10 s (bands at 54 k-points) to 15 s (bands at 76 k-points) on 16 vCPUs, summing to 36 s.", "r²SCAN+SOC single point with band energies (14 atoms, 3×3×3 k-mesh, with a search for the band edges over many further k-points): 32 s on 16 vCPUs (Intel Xeon).", "Together these used 46 vCPU-minutes.", "Of these, the runs added for a study of the band edges with spin–orbit coupling (methods run: r²SCAN, r²SCAN+SOC) used 22 vCPU-minutes.", "A calculation may also rest on runs that weren't added for it."]}}